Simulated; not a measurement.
{"material": "amorphous Hf₅₇Si₂₇Al₁₁Zr₅ oxide", "family": "amorphous high-κ oxides", "design": {"base": "Hf", "second": "Si", "second_percent": 27, "third": "Al", "third_percent": 11, "fourth": "Zr", "fourth_percent": 5, "nitrogen": 0}, "nominal_atomic_percent": {"Al": 3.74, "Hf": 19.35, "O": 66.04, "Si": 9.17, "Zr": 1.7}, "method": "One cell of this glass, which learned potentials quenched from the melt and DFT then relaxed. One cell's values scatter about the glass's. Springs kept the hot anions from pairing. So fast a quench leaves more disorder than a real glass has, and the composition may really crystallise or unmix. VASP then calculated the cells in r²SCAN+rVV10 at one k-point, without spin. A cell counts as relaxed if no force is over 0.15 eV/Å. A learned potential proposes how the ions follow a strain or a field, and directions in which it slides are pinned. That can leave one cell's modulus a fifth too high. The moduli are Voigt's averages, an upper bound. Neighbours are counted within 1.32 times the cation's usual distance to its three nearest anions, and their means are over the cations. The mean bond length averages each kind of bond's median. The formation energy is from the elements' crystals and molecules, whose runs had their own cutoff and k-meshes, with no correction. The electrons' responses are plain r²SCAN's. The spectrum is of independent electrons on a finer mesh, with the empty bands raised by HSE06's shift. Tauc's line is fitted where α is 30,000 to 200,000 per cm, and no gap is given where it ends well below the cells' lowest transitions. The index is at 633 nm, from ε∞ in a finite field, with that spectrum's dispersion.", "check_against_measurements": {"summary": "Against measurements on dense films and bulk glasses of oxides and oxynitrides, this method's mean error, and its root-mean-square error in a change, were: density 1% low and 5% (45 cases); Young's modulus 18% low and 21% (29 cases); index 1% high and 3% (34 cases); dielectric constant κ 3% low and 37% (76 cases); Tauc gap 13% low and 23% (31 cases, and 1 with no value). Over amorphous materials of all sorts, they were 1% high and 2% for 50 bond lengths, and 1% high and 13% for 53 coordination numbers. No formation energy or thermal conductivity was compared.", "properties": {"density": {"bar": "met", "least_change_taken_as_resolved": "12%"}, "Young's modulus": {"bar": "missed, with an error in a change of 21% (23% among films), against a bar of 11% and 64% for predicting no change", "least_change_taken_as_resolved": "26%"}, "refractive index": {"bar": "missed, with an error in a change of 4.1% among films, against a bar of 3.5% and 19% for predicting no change", "least_change_taken_as_resolved": "7%"}, "dielectric constant κ": {"bar": "missed, with an error in a change of 37% (45% among films), against a bar of 15% and 90% for predicting no change", "least_change_taken_as_resolved": "57%"}, "Tauc gap": {"bar": "missed, with an error in a change of 23%, against a bar of 9% and 39% for predicting no change", "least_change_taken_as_resolved": "26%"}, "mean bond length": {"bar": "missed, with an error in a change of 2.7% among films, against a bar of 2% and 22% for predicting no change", "least_change_taken_as_resolved": "4%"}, "mean coordination number": {"bar": "missed, with an error in a change of 13% (15% among films), against a bar of 10% and 69% for predicting no change", "least_change_taken_as_resolved": "17%"}}}, "atoms_in_the_cell": {"Al": 2, "Hf": 20, "O": 67, "Si": 10, "Zr": 2}, "density_g_per_cm3": 6.766, "youngs_modulus_gpa": 124.462, "mean_coordination": 5.441, "mean_bond_length_angstrom": 1.988, "formation_energy_ev_per_atom": -3.448, "bulk_modulus_gpa": 98.623, "shear_modulus_gpa": 48.254, "failures": [], "structure_from_the_learned_potential": {"cubic_cell_side_angstrom": 10.856, "positions_angstrom": {"Al": [[0.454, 10.02, 5.807], [9.776, 10.192, 3.747]], "Hf": [[5.797, 5.95, 5.594], [6.663, 6.392, 8.719], [10.173, 2.511, 4.797], [4.086, 8.743, 5.133], [1.267, 7.403, 4.039], [2.414, 3.721, 2.569], [8.071, 8.864, 6.376], [0.293, 3.255, 10.436], [7.753, 3.37, 8.337], [8.292, 5.438, 0.531], [6.444, 8.788, 0.191], [4.2, 9.44, 9.076], [10.432, 5.187, 2.868], [9.021, 5.246, 5.768], [10.041, 6.581, 8.788], [2.995, 6.806, 7.143], [2.806, 1.475, 8.115], [0.622, 9.909, 8.772], [7.417, 7.622, 3.388], [4.63, 3.806, 10.523]], "O": [[0.459, 4.891, 9.231], [3.887, 6.699, 5.201], [3.162, 2.244, 3.632], [7.086, 6.891, 10.685], [0.361, 9.22, 4.2], [1.655, 5.534, 3.116], [9.951, 7.061, 10.777], [1.984, 3.408, 0.69], [5.319, 10.534, 10.649], [7.155, 1.365, 9.185], [6.184, 4.279, 9.305], [5.33, 1.107, 4.836], [8.618, 6.319, 2.33], [2.121, 5.077, 7.236], [9.318, 2.758, 9.466], [3.132, 10.662, 4.478], [10.459, 0.54, 4.914], [1.775, 7.037, 0.346], [7.819, 6.802, 5.337], [5.536, 4.059, 5.205], [0.115, 1.162, 0.228], [7.108, 10.467, 7.079], [0.499, 7.978, 8.52], [9.837, 10.617, 2.077], [4.005, 8.927, 7.044], [2.911, 8.591, 3.222], [8.425, 9.206, 4.279], [4.168, 8.334, 0.15], [6.325, 8.516, 2.129], [10.119, 4.508, 0.929], [8.312, 7.461, 7.914], [9.913, 9.321, 6.623], [6.552, 0.646, 1.968], [6.536, 3.104, 3.02], [6.546, 4.588, 1.052], [1.167, 2.726, 8.498], [4.141, 10.696, 2.073], [3.191, 1.852, 6.242], [5.935, 8.366, 8.999], [0.42, 3.254, 3.245], [1.362, 10.745, 7.1], [3.006, 7.657, 8.99], [1.897, 8.039, 5.863], [0.13, 7.454, 2.259], [8.426, 2.224, 1.153], [3.777, 2.839, 9.098], [7.302, 5.11, 7.047], [2.485, 10.646, 9.38], [5.007, 6.277, 7.46], [5.995, 8.274, 5.02], [0.395, 3.345, 6.187], [10.361, 5.34, 7.195], [8.018, 9.888, 10.846], [3.944, 5.682, 10.457], [6.173, 5.847, 3.438], [8.587, 3.09, 6.257], [4.278, 4.434, 2.168], [4.769, 0.374, 8.14], [6.341, 2.221, 7.145], [1.597, 10.832, 2.186], [9.061, 4.206, 4.049], [10.485, 6.32, 4.638], [4.789, 2.126, 0.748], [9.828, 10.816, 9.0], [8.481, 5.235, 9.342], [8.255, 1.569, 3.849], [0.485, 9.357, 0.28]], "Si": [[3.736, 1.371, 4.834], [6.317, 0.767, 7.894], [0.359, 7.727, 0.701], [5.163, 0.631, 1.105], [0.804, 4.179, 7.609], [2.884, 10.186, 2.875], [5.838, 4.539, 2.515], [7.523, 1.869, 2.4], [0.322, 10.752, 1.211], [3.24, 7.102, 10.531]], "Zr": [[6.719, 2.509, 5.156], [8.747, 0.81, 10.416]]}}, "structure_relaxed_by_dft": {"cubic_cell_side_angstrom": 10.818, "positions_angstrom": {"Al": [[0.601, 9.867, 5.711], [9.724, 10.181, 3.731]], "Hf": [[5.677, 5.952, 5.586], [6.589, 6.352, 8.683], [10.149, 2.472, 4.793], [4.027, 8.752, 5.126], [1.286, 7.351, 4.01], [2.382, 3.692, 2.55], [8.143, 8.839, 6.4], [0.315, 3.246, 10.401], [7.726, 3.363, 8.302], [8.252, 5.383, 0.522], [6.468, 8.748, 0.178], [4.181, 9.417, 9.089], [10.373, 5.161, 2.863], [8.95, 5.238, 5.736], [10.023, 6.524, 8.761], [2.842, 6.909, 7.177], [2.776, 1.437, 8.07], [0.601, 9.806, 8.605], [7.384, 7.594, 3.406], [4.585, 3.778, 10.493]], "O": [[0.481, 4.887, 9.212], [3.703, 6.726, 5.207], [3.159, 2.229, 3.599], [7.065, 6.849, 10.641], [0.321, 9.147, 4.085], [1.639, 5.499, 3.097], [9.92, 7.039, 10.722], [2.04, 3.398, 0.644], [5.321, 10.5, 10.611], [7.131, 1.376, 9.165], [6.138, 4.268, 9.27], [5.323, 1.082, 4.813], [8.562, 6.272, 2.329], [2.053, 5.132, 7.182], [9.3, 2.757, 9.428], [3.08, 10.641, 4.461], [10.484, 0.505, 4.894], [1.785, 7.011, 0.39], [7.768, 6.834, 5.369], [5.47, 4.051, 5.156], [0.121, 1.181, 0.234], [7.123, 10.426, 7.076], [0.633, 7.813, 8.357], [9.786, 10.591, 2.051], [3.934, 8.912, 7.051], [2.897, 8.562, 3.197], [8.398, 9.183, 4.323], [4.196, 8.319, 0.233], [6.392, 8.558, 2.121], [10.113, 4.51, 0.921], [8.316, 7.422, 7.904], [10.006, 9.278, 6.662], [6.591, 0.644, 1.934], [6.521, 3.097, 3.015], [6.497, 4.58, 1.053], [1.165, 2.718, 8.468], [4.172, 10.668, 2.105], [3.21, 1.877, 6.221], [5.91, 8.334, 8.963], [0.405, 3.223, 3.219], [1.391, 10.744, 7.024], [3.044, 7.644, 9.04], [1.807, 8.222, 5.817], [0.111, 7.369, 2.266], [8.419, 2.29, 1.144], [3.753, 2.797, 9.071], [7.205, 5.098, 7.001], [2.421, 10.566, 9.323], [4.9, 6.303, 7.438], [5.882, 8.177, 4.933], [0.441, 3.308, 6.14], [10.235, 5.2, 7.208], [8.041, 9.841, 10.748], [3.97, 5.673, 10.47], [6.135, 5.842, 3.439], [8.554, 3.077, 6.24], [4.238, 4.423, 2.198], [4.751, 0.358, 8.108], [6.311, 2.212, 7.117], [1.608, 10.802, 2.138], [9.005, 4.176, 4.04], [10.453, 6.28, 4.667], [4.789, 2.123, 0.778], [9.837, 10.798, 8.966], [8.433, 5.198, 9.294], [8.244, 1.552, 3.842], [0.468, 9.302, 0.273]], "Si": [[3.73, 1.375, 4.811], [6.299, 0.762, 7.873], [0.355, 7.684, 0.715], [5.178, 0.627, 1.111], [0.795, 4.153, 7.573], [2.88, 10.156, 2.846], [5.8, 4.529, 2.521], [7.527, 1.885, 2.39], [0.317, 10.706, 1.185], [3.266, 7.088, 10.573]], "Zr": [[6.692, 2.52, 5.141], [8.742, 0.826, 10.378]]}}, "run_times": ["melt and quench on the learned potential PET-MAD-S 1.6 (with VASP's single points, to correct its pressure), 6 runs (97 to 101 atoms): 5,949 to 7,684 s each on 4 vCPUs (AMD EPYC, Intel Xeon).", "r²SCAN+rVV10 relaxation in VASP, 6 runs (97 to 101 atoms): 318 to 932 s each on 16 vCPUs (AMD EPYC, Intel Xeon).", "r²SCAN response to a field in VASP, 4 runs (100 atoms): 1,250 to 2,279 s each on 16 vCPUs (AMD EPYC).", "r²SCAN+rVV10 force constants in VASP, 4 runs (100 atoms): 507 to 831 s each on 16 vCPUs (AMD EPYC, Intel Xeon).", "r²SCAN+rVV10 elastic constants in VASP, 6 runs (97 to 101 atoms): 1,000 to 1,207 s each on 16 vCPUs (AMD EPYC).", "HSE06 levels in VASP, 4 runs (100 atoms): 198 to 226 s each on 16 vCPUs (AMD EPYC, Intel Xeon).", "r²SCAN optical spectrum in VASP, 4 runs (100 atoms): 444 to 969 s each on 16 vCPUs (AMD EPYC, Intel Xeon)."]}